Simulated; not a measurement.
{"reaction": "ReCp(CO)2(SMe2) → ReCp(CO)(SMe2) + CO", "what": "Loss of CO from dicarbonyl(cyclopentadienyl)(dimethyl sulfide)rhenium as a neutral molecule, in the gas", "ligands": {"Cp": "cyclopentadienyl", "CO": "carbonyl", "SMe2": "dimethyl sulfide"}, "about": "Each species is calculated as one uncharged molecule in vacuum, in its lowest form found, whatever its form in a real solid, liquid or vapour. Molecules are chosen to fill series, and some have never been made.", "series": ["Loss of CO from ReCp(CO)2Z (Z neutral) as a neutral molecule, in the gas"], "method": {"program": "The DFT code, in Gaussian basis sets, with all electrons and scalar relativity (X2C).", "structures": "Shapes, conformers and spins were searched with the learned potential OrbMol-v2. The lowest few of each spin were then relaxed in PBE0-D3(BJ), which also gave the harmonic vibrations. That used x2c-TZVPPall on C and H, and the energies' basis on other atoms.", "energies": "Single points on those structures, each with a search for lower electronic states, in x2c-TZVPPall (quadruple zeta from K on) with added diffuse functions, and with no counterpoise correction. Open shells are unrestricted, and so is a singlet where that lowers it. Each species has the spin that is lowest in ωB97M-V, which is the main method. ωB97M(2) is a double hybrid. Its second-order term can fail badly for a partly filled d shell, above all in the first row.", "CCSD(T)": "On restricted Hartree–Fock orbitals, in x2c-TZVPPall, plus MP2's change on going to x2c-QZVPPall with added diffuse functions. Hf to Hg instead have cc-pwCVTZ-PP and cc-pwCVQZ-PP, with core potentials. The valence is correlated, with any shells just under it, and the rest is frozen. It isn't extrapolated to a complete basis.", "thermal_terms": "An ideal gas at 1 bar, of rigid rotors with PBE0-D3(BJ)'s unscaled harmonic vibrations. The entropy of modes under about 100 cm⁻¹ is damped by Grimme's formula. Only one conformer counts, so entropies and free energies of floppy molecules are rough. All the methods share these terms, and the spin–orbit shift.", "charges_and_bond_orders": "Intrinsic charges and spin populations come from the DFT code's own form of intrinsic atomic orbitals, and bond orders are Wiberg–Mayer indices in similar orbitals.", "spin_orbit_coupling": "Its shift is that of self-consistent two-component PBE0, in a triple-zeta basis with spin–orbit core potentials on heavy atoms. A light degenerate radical has its first-order lowering instead, and a free F, Cl or Br atom has its hydride's shift plus that lowering (an atom's from the DFT code's built-in PBE atom)."}, "check_against_measurements": "This reaction counts as unchecked, as the check had too few cases like it. On 25 measured binding enthalpies of neutral ligands (mostly CO on transition metals, and amines and ethers on group 13), ωB97M-V is off by a mean of 13 kJ/mol (12%), and misses the marks that were set beforehand.", "check_of_the_search": "Of 139 random reactions that were searched again, with 2.5 times the effort and other random starts, 0 of 263 species and 2 of 32 saddles came out over 4 kJ/mol lower. The largest fall in a barrier was 41 kJ/mol (13%). The reaction enthalpies moved by a mean of 0.1 kJ/mol (0.04%). That leaves out 1 whose repeat hadn't ended.", "products_less_reactants": {"enthalpy_at_298_K_kJ_per_mol": {"ωB97M-V": 266.7, "PBE0-D3(BJ)": 295.1, "r²SCAN-D4": 300.8, "ωB97M(2)": 277.4, "CCSD(T)": 267.1}, "agreement": "The 5 values agree on its sign. They span 34 kJ/mol, or 13% of ωB97M-V's.", "its_parts_kJ_per_mol": {"ωB97M-V electronic energy": 277.7, "spin–orbit shift": -2.8, "PBE0-D3(BJ) zero-point energy": -12.6, "heating to 298 K": 4.3}, "PBE0-D3(BJ)_entropy_at_298_K_J_per_mol_K": 167, "ωB97M-V_Gibbs_energy_at_1_bar_kJ_per_mol": {"298 K": 217, "500 K": 183, "700 K": 149}, "D3(BJ)_dispersion's_part_of_PBE0's_value_kJ_per_mol": 15.9}, "the_broken_bond_in_PBE0-D3(BJ)": {"ligand": "CO", "distances_Å": {"Re–C": 1.89}, "bond_order": 1.26, "relaxed_force_constant_N_per_m": 414, "ligand's_intrinsic_charge_e": -0.2, "ligand's_Bader_charge_e": -0.4, "electronic_energy_to_part_the_unrelaxed_fragments_kJ_per_mol": 359, "their_relaxation_afterwards_kJ_per_mol": {"the rest": -46, "the ligand": -7}}, "ceilings_on_the_rate": {"method": "A rough ceiling, as no path was searched: the equilibrium constant, times the rate at which the two products would rejoin if every collision of hard spheres 5 Å across did so, and at most kT/h. A barrier to rejoining, a change of spin or the need to line up makes the real rate lower, perhaps by powers of ten. It's the forward rate alone, in the high-pressure limit, so a small molecule at a reactor's pressure can be far slower, and a surface far faster. The rates aren't checked against measurements, and an error of 10 kJ/mol changes one 8-fold at 300 °C. The methods share their entropies, whose error can be tenfold too, and isn't in the spread.", "200 °C": {"log10_of_the_rate_per_s": {"ωB97M-V": -10.8, "PBE0-D3(BJ)": -14.0, "r²SCAN-D4": -14.6, "ωB97M(2)": -12.0, "CCSD(T)": -10.9}, "spread_across_methods_in_powers_of_ten": 3.8, "in_ωB97M-V": {"set_by": "the products' parting", "ΔH_kJ_per_mol": 266, "log10_of_the_prefactor_of_exp(−ΔH/RT)_per_s": 18.6}}, "300 °C": {"log10_of_the_rate_per_s": {"ωB97M-V": -5.7, "PBE0-D3(BJ)": -8.3, "r²SCAN-D4": -8.8, "ωB97M(2)": -6.7, "CCSD(T)": -5.8}, "spread_across_methods_in_powers_of_ten": 3.1, "in_ωB97M-V": {"set_by": "the products' parting", "ΔH_kJ_per_mol": 266, "log10_of_the_prefactor_of_exp(−ΔH/RT)_per_s": 18.5}}, "400 °C": {"log10_of_the_rate_per_s": {"ωB97M-V": -2.1, "PBE0-D3(BJ)": -4.3, "r²SCAN-D4": -4.8, "ωB97M(2)": -3.0, "CCSD(T)": -2.2}, "spread_across_methods_in_powers_of_ten": 2.6, "in_ωB97M-V": {"set_by": "the products' parting", "ΔH_kJ_per_mol": 265, "log10_of_the_prefactor_of_exp(−ΔH/RT)_per_s": 18.4}}}, "species": [{"species": "ReCp(CO)2(SMe2)", "name": "dicarbonyl(cyclopentadienyl)(dimethyl sulfide)rhenium", "formula": "C9H11O2ReS", "spin": "singlet", "spins_tried": ["singlet", "triplet", "quintet"], "starts_relaxed": {"by the learned potential": 46, "by DFT, until clearly higher": 9}, "in_PBE0-D3(BJ)": {"bonds_to_the_centre": [{"ligand": "Cp", "count": 1, "binds": "by 5 of its 5 possible donor atoms", "distances_Å": {"Re–C": [2.25, 2.256, 2.303, 2.305, 2.309]}, "sum_of_those_bonds'_orders": 1.34, "ligand's_intrinsic_charge_e": -0.34}, {"ligand": "CO", "count": 2, "distances_Å": {"Re–C": 1.89}, "bond_order": 1.26, "relaxed_force_constant_N_per_m": 414, "ligand's_intrinsic_charge_e": -0.2}, {"ligand": "SMe2", "count": 1, "distances_Å": {"Re–S": 2.356}, "bond_order": 0.58, "relaxed_force_constant_N_per_m": 173, "ligand's_intrinsic_charge_e": 0.31}], "angles_degrees": {"C–Re–C": [89], "C–Re–Cp": [126], "C–Re–S": [91, 93], "Cp–Re–S": [121]}, "centre's_charge_e": {"intrinsic": 0.45, "Bader": 1.1}, "dipole_moment_D": 4.28, "highest_filled_level_eV": -5.64, "orbital_gap_eV": 5.26, "zero_point_energy_kJ_per_mol": 473.2, "entropy_at_298_K_J_per_mol_K": 507, "strongest_harmonic_infrared_bands_[cm⁻¹,km/mol]": [[821, 30], [1044, 30], [1980, 1133], [2036, 911], [3057, 34]], "atoms_Å": "Re 0.000 0.000 0.000; C 1.771 -1.077 1.004; C 2.077 -0.802 -0.365; C 2.100 0.608 -0.530; C 1.816 1.215 0.732; C 1.595 0.165 1.661; H 1.698 -2.053 1.457; H 2.291 -1.534 -1.127; H 2.327 1.131 -1.446; H 1.790 2.271 0.945; H 1.339 0.295 2.702; C -0.806 1.105 -1.304; O -1.244 1.799 -2.121; C -0.945 -1.471 -0.707; O -1.470 -2.405 -1.149; C -3.252 0.877 0.741; S -1.694 0.507 1.558; C -2.214 -0.999 2.401; H -3.515 0.067 0.062; H -3.108 1.794 0.174; H -4.028 1.022 1.492; H -1.345 -1.383 2.932; H -2.548 -1.737 1.673; H -3.007 -0.766 3.113"}}, {"species": "ReCp(CO)(SMe2)", "name": "carbonyl(cyclopentadienyl)(dimethyl sulfide)rhenium", "formula": "C8H11OReS", "spin": "singlet", "spins_tried": ["singlet", "triplet", "quintet"], "electronic_energies_of_other_low_spins_over_this_one_kJ_per_mol": {"triplet": {"ωB97M-V": 28.9, "PBE0-D3(BJ)": 30.7, "r²SCAN-D4": 30.2, "ωB97M(2)": 50.0}}, "starts_relaxed": {"by the learned potential": 74, "by DFT, until clearly higher": 6}, "in_PBE0-D3(BJ)": {"bonds_to_the_centre": [{"ligand": "Cp", "count": 1, "binds": "by 5 of its 5 possible donor atoms", "distances_Å": {"Re–C": [2.198, 2.2, 2.217, 2.219, 2.244]}, "sum_of_those_bonds'_orders": 1.93, "ligand's_intrinsic_charge_e": -0.31}, {"ligand": "CO", "count": 1, "distances_Å": {"Re–C": 1.893}, "bond_order": 1.29, "relaxed_force_constant_N_per_m": 395, "ligand's_intrinsic_charge_e": -0.24}, {"ligand": "SMe2", "count": 1, "distances_Å": {"Re–S": 2.201}, "bond_order": 0.83, "relaxed_force_constant_N_per_m": 242, "ligand's_intrinsic_charge_e": 0.3}], "angles_degrees": {"C–Re–Cp": [120], "C–Re–S": [95], "Cp–Re–S": [145]}, "centre's_charge_e": {"intrinsic": 0.25, "Bader": 0.88}, "dipole_moment_D": 5.16, "highest_filled_level_eV": -4.75, "orbital_gap_eV": 3.63, "zero_point_energy_kJ_per_mol": 447.2, "entropy_at_298_K_J_per_mol_K": 476, "strongest_harmonic_infrared_bands_[cm⁻¹,km/mol]": [[530, 25], [1047, 101], [1458, 28], [1994, 1196], [3059, 35]], "atoms_Å": "Re 0.000 0.000 0.000; C -1.490 1.092 1.226; C -0.962 0.002 1.976; C 0.432 0.244 2.188; C 0.777 1.435 1.476; C -0.415 1.978 0.916; H -2.519 1.211 0.930; H -1.538 -0.818 2.374; H 1.106 -0.375 2.758; H 1.753 1.891 1.425; H -0.483 2.889 0.345; C -0.870 0.471 -1.614; O -1.463 0.856 -2.533; C 2.269 -2.845 -0.118; S 1.122 -1.681 -0.871; C 1.100 -2.302 -2.555; H 3.241 -2.784 -0.609; H 1.875 -3.859 -0.191; H 2.362 -2.556 0.926; H 0.734 -3.328 -2.568; H 0.424 -1.656 -3.110; H 2.102 -2.253 -2.982"}}, {"species": "CO", "name": "carbon monoxide", "formula": "CO", "smiles": "[C-]#[O+]", "spin": "singlet"}], "run_times": ["search over shapes, conformers and spins, with the learned potential OrbMol-v2, 3 runs (2 to 24 atoms): 11 to 453 s each on 4 vCPUs (AMD EPYC, Intel Xeon).", "PBE0-D3(BJ) relaxations and vibrations, in the DFT code, 2 runs (22 to 24 atoms): 2,032 to 2,874 s each on 16 vCPUs (AMD EPYC).", "single points in four functionals, with PBE0's charges and bond orders, in the DFT code, 3 runs (22 to 24 atoms): 250 to 527 s each on 16 vCPUs (AMD EPYC).", "PBE0-D3(BJ) relaxations and vibrations, in the DFT code (2 atoms): 6 s on 4 vCPUs (AMD EPYC).", "single points in four functionals, with PBE0's charges and bond orders, in the DFT code (2 atoms): 9 s on 4 vCPUs (AMD EPYC).", "PBE0 single points without and with spin–orbit coupling, in the DFT code, 2 runs (22 to 24 atoms): 47 to 66 s each on 8 vCPUs (AMD EPYC, Intel Xeon).", "CCSD(T) in a triple-zeta basis, and MP2 in a quadruple-zeta one, in the DFT code, 2 runs (22 to 24 atoms): 52 to 62 s each on one H200.", "PBE0 single points without and with spin–orbit coupling, in the DFT code (2 atoms): 3 s on 4 vCPUs (AMD EPYC).", "CCSD(T) in a triple-zeta basis, and MP2 in a quadruple-zeta one, in the DFT code (2 atoms): 3 s on 4 vCPUs (AMD EPYC).", "PBE0-D3(BJ) single points of the two unrelaxed fragments, in the DFT code (22 atoms): 160 s on 8 vCPUs (AMD EPYC)."]}